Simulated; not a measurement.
{"material": "Ge/Al₀.₅₆₂₅Ga₀.₄₃₇₅As on Ge(110)", "family": "junctions between semiconductors of different families", "design": {"substrate": "Ge", "face": "110", "first": "Ge", "second": "Al0.5625Ga0.4375As"}, "junction": "Ge/Al₀.₅₆₂₅Ga₀.₄₃₇₅As on Ge(110)", "substrate": "Ge", "face": "110", "method": "VASP. Each layer is strained to the substrate's lattice and relaxed in r²SCAN+rVV10. Its band edges are HSE06's, plus the shift that spin–orbit coupling gives the valence edge in r²SCAN. A superlattice of the two, relaxed in r²SCAN, lines them up. An alloy's conduction edge is the centre of its lowest unfolded valley. Its valence edge comes from the centre of its cell's three top levels, split again by the standard three-band formula, with its parents' calculated splitting under this strain and the cell's own strength of spin–orbit coupling.", "check_against_measurements": {"summary": "Against 14 measured junctions between families, the barrier for holes missed by 0.38 eV on average and by up to 0.75. Ten have germanium or its tin alloy as one side, six of them from one laboratory, and all ten steps came out too large in size. Only two join a III–V to a II–VI, and both came out about 0.2 eV too small. The other two, with silicon and copper chloride, came out 0.6 eV too small, and silicon-rich layers were left out of these rules after that was seen. Ten were measured on (001), where the offset depends on the interface's make-up, and all were calculated on (110). Barriers for electrons missed by 0.34 on average, their changes were no better than predicting none, and the gaps weren't scored.", "properties": {"barrier for holes": {"bar": "missed, with values 0.38 eV off on average against a bar of 0.34, though its error in a change is 0.17 where predicting no change has 0.49", "least_change_taken_as_resolved": "0.65 eV"}}, "failed": {"barrier for electrons": "an error in a change of 0.34 eV, against a bar of 0.17 and 0.33 for predicting no change"}}, "limits": "The atoms are at rest and the interfaces abrupt. Each layer is taken as coherent and uniform, whether or not it could be grown so. This method's gaps are mostly too small, by up to about 0.3 eV in cubic III–V compounds, 0.5 in cubic II–VI ones and 0.9 in ZnO, so it can close a narrow gap that is really open. Real interfaces between families mix and dope each other, which is left out. Against the centre of the top levels in cells of 256 atoms, in r²SCAN without spin–orbit coupling, an alloy's valence edge was mostly within 0.04 eV, but up to 0.12 too low in alloys of very unlike anions, whose highest, partly localised level lay up to 0.18 above it. The small cell also mixes the valleys, so the conduction edge can lie 0.3 eV above the cell's lowest level, and is then uncertain by about 0.1.", "definition": "A barrier is the step in energy that a carrier meets in passing from the first layer into the second, as the mean of the superlattice's two interfaces. For electrons it is the second layer's conduction edge less the first's, and for holes the first layer's valence edge less the second's.", "barriers_eV": {"HSE06": {"electrons": 0.276, "holes": 0.952}, "HSE06 with spin–orbit coupling": {"electrons": 0.276, "holes": 0.949}}, "alignment_as_calculated": "of type I, with both carriers in the first layer, though its smaller barrier is near enough to zero for the method's error to change the type", "first_layer": {"material": "Ge", "cell": "four atoms", "unstrained_a_by_Vegards_law_A": 5.65, "mean_strain_in_plane_percent": 0.0, "strain_along_growth_axis_percent": -0.0, "mean_tensile_stress_in_plane_GPa": -0.1, "mean_bond_lengths_A": {"Ge–Ge": 2.447}, "band_gap_eV": {"HSE06": 0.812, "HSE06 with spin–orbit coupling": 0.716}, "HSE06_valleys_above_conduction_edge_eV": {"L": [-0.0, -0.0, 0.0, 0.0], "Γ": [0.09], "Δ": [0.24, 0.24, 0.24], "X": [0.44, 0.44, 0.44]}, "r2SCAN_splitting_of_top_two_valence_bands_eV": 0.0, "structure_before_relaxing": {"cell_A": [[3.995, 0.0, 0.0], [0.0, 5.65, 0.0], [0.0, 0.0, 3.995]], "symbols": ["Ge", "Ge", "Ge", "Ge"], "positions_A": [[0.0, 0.0, 0.999], [0.0, 1.412, 2.996], [1.998, 2.825, 2.996], [1.998, 4.238, 0.999]]}, "structure_after_relaxing": {"cell_A": [[3.995, 0.0, 0.0], [0.0, 5.65, 0.0], [0.0, 0.0, 3.995]], "symbols": ["Ge", "Ge", "Ge", "Ge"], "positions_A": [[0.0, 0.0, 0.999], [0.0, 1.412, 2.996], [1.998, 2.825, 2.996], [1.998, 4.238, 0.999]]}}, "second_layer": {"material": "Al0.5625Ga0.4375As", "cell": "one special quasirandom structure of 32 atoms", "unstrained_a_by_Vegards_law_A": 5.659, "mean_strain_in_plane_percent": -0.16, "strain_along_growth_axis_percent": 0.11, "mean_tensile_stress_in_plane_GPa": -0.3, "mean_bond_lengths_A": {"Al–As": 2.448, "Ga–As": 2.449}, "band_gap_eV": {"HSE06": 2.04, "HSE06 with spin–orbit coupling": 1.941}, "HSE06_valleys_above_conduction_edge_eV": {"X": [0.02, 0.02, 0.0], "Δ": [0.1, 0.1, 0.08], "Γ": [0.15], "L": [0.3, 0.3, 0.27, 0.28]}, "splitting_of_top_two_valence_bands_from_its_parents_under_this_strain_eV": 0.013, "small_cells_own_highest_level_above_the_valence_edge_eV": -0.003, "structure_before_relaxing": {"cell_A": [[7.99, 0.0, 0.0], [0.0, 11.3, 0.0], [0.0, 0.0, 8.011]], "symbols": ["Al", "As", "Al", "As", "Al", "As", "Ga", "As", "Al", "As", "Al", "As", "Al", "As", "Al", "As", "Al", "As", "Ga", "As", "Ga", "As", "Ga", "As", "Ga", "As", "Al", "As", "Ga", "As", "Ga", "As"], "positions_A": [[0.0, 0.0, 1.001], [0.0, 1.412, 3.004], [1.998, 2.825, 3.004], [1.998, 4.238, 1.001], [0.0, 0.0, 5.007], [0.0, 1.412, 7.009], [1.998, 2.825, 7.009], [1.998, 4.238, 5.007], [0.0, 5.65, 1.001], [0.0, 7.062, 3.004], [1.998, 8.475, 3.004], [1.998, 9.888, 1.001], [0.0, 5.65, 5.007], [0.0, 7.062, 7.009], [1.998, 8.475, 7.009], [1.998, 9.888, 5.007], [3.995, 0.0, 1.001], [3.995, 1.412, 3.004], [5.993, 2.825, 3.004], [5.993, 4.238, 1.001], [3.995, 0.0, 5.007], [3.995, 1.412, 7.009], [5.993, 2.825, 7.009], [5.993, 4.238, 5.007], [3.995, 5.65, 1.001], [3.995, 7.062, 3.004], [5.993, 8.475, 3.004], [5.993, 9.888, 1.001], [3.995, 5.65, 5.007], [3.995, 7.062, 7.009], [5.993, 8.475, 7.009], [5.993, 9.888, 5.007]]}, "structure_after_relaxing": {"cell_A": [[7.99, 0.0, 0.0], [0.0, 11.3, 0.0], [0.0, 0.0, 8.012]], "symbols": ["Al", "As", "Al", "As", "Al", "As", "Ga", "As", "Al", "As", "Al", "As", "Al", "As", "Al", "As", "Al", "As", "Ga", "As", "Ga", "As", "Ga", "As", "Ga", "As", "Al", "As", "Ga", "As", "Ga", "As"], "positions_A": [[-0.001, 0.003, 1.001], [0.001, 1.413, 3.004], [2.0, 2.827, 3.006], [1.997, 4.236, 1.002], [-0.001, 0.006, 5.008], [-0.0, 1.413, 7.011], [2.0, 2.828, 7.009], [1.996, 4.238, 5.007], [0.0, 5.652, 1.0], [0.0, 7.061, 3.005], [1.998, 8.475, 3.004], [1.998, 9.888, 1.002], [-0.0, 5.653, 5.009], [0.001, 7.062, 7.009], [1.997, 8.479, 7.011], [1.996, 9.887, 5.007], [3.996, -0.001, 1.001], [3.994, 1.41, 3.002], [5.989, 2.825, 3.006], [5.994, 4.236, 1.001], [3.997, 0.003, 5.009], [3.995, 1.41, 7.013], [5.989, 2.827, 7.008], [5.995, 4.237, 5.007], [3.997, 5.646, 1.0], [3.995, 7.06, 3.004], [5.992, 8.472, 3.003], [5.993, 9.887, 1.002], [3.997, 5.646, 5.009], [3.993, 7.061, 7.01], [5.99, 8.474, 7.01], [5.994, 9.886, 5.006]]}}, "superlattice_before_relaxing": {"cell_A": [[7.99, 0.0, 0.0], [0.0, 11.3, 0.0], [0.0, 0.0, 32.004]], "symbols": ["Ge", "Ge", "Ge", "Ge", "Ge", "Ge", "Ge", "Ge", "Ge", "Ge", "Ge", "Ge", "Ge", "Ge", "Ge", "Ge", "Ge", "Ge", "Ge", "Ge", "Ge", "Ge", "Ge", "Ge", "Ge", "Ge", "Ge", "Ge", "Ge", "Ge", "Ge", "Ge", "Ge", "Ge", "Ge", "Ge", "Ge", "Ge", "Ge", "Ge", "Ge", "Ge", "Ge", "Ge", "Ge", "Ge", "Ge", "Ge", "Ge", "Ge", "Ge", "Ge", "Ge", "Ge", "Ge", "Ge", "Ge", "Ge", "Ge", "Ge", "Ge", "Ge", "Ge", "Ge", "Al", "As", "Al", "As", "Al", "As", "Ga", "As", "Al", "As", "Al", "As", "Al", "As", "Al", "As", "Al", "As", "Ga", "As", "Ga", "As", "Ga", "As", "Ga", "As", "Al", "As", "Ga", "As", "Ga", "As", "Al", "As", "Al", "As", "Al", "As", "Ga", "As", "Al", "As", "Al", "As", "Al", "As", "Al", "As", "Al", "As", "Ga", "As", "Ga", "As", "Ga", "As", "Ga", "As", "Al", "As", "Ga", "As", "Ga", "As"], "positions_A": [[7.99, 0.0, 0.999], [7.99, 1.412, 2.996], [1.998, 2.825, 2.996], [1.998, 4.238, 0.999], [7.99, 0.0, 4.994], [7.99, 1.412, 6.992], [1.998, 2.825, 6.992], [1.998, 4.238, 4.994], [7.99, 0.0, 8.989], [7.99, 1.412, 10.987], [1.998, 2.825, 10.987], [1.998, 4.238, 8.989], [7.99, 0.0, 12.984], [7.99, 1.412, 14.982], [1.998, 2.825, 14.982], [1.998, 4.238, 12.984], [7.99, 5.65, 0.999], [7.99, 7.062, 2.996], [1.998, 8.475, 2.996], [1.998, 9.888, 0.999], [7.99, 5.65, 4.994], [7.99, 7.062, 6.992], [1.998, 8.475, 6.992], [1.998, 9.888, 4.994], [7.99, 5.65, 8.989], [7.99, 7.062, 10.987], [1.998, 8.475, 10.987], [1.998, 9.888, 8.989], [7.99, 5.65, 12.984], [7.99, 7.062, 14.982], [1.998, 8.475, 14.982], [1.998, 9.888, 12.984], [3.995, 0.0, 0.999], [3.995, 1.412, 2.996], [5.993, 2.825, 2.996], [5.993, 4.238, 0.999], [3.995, 0.0, 4.994], [3.995, 1.412, 6.992], [5.993, 2.825, 6.992], [5.993, 4.238, 4.994], [3.995, 0.0, 8.989], [3.995, 1.412, 10.987], [5.993, 2.825, 10.987], [5.993, 4.238, 8.989], [3.995, 0.0, 12.984], [3.995, 1.412, 14.982], [5.993, 2.825, 14.982], [5.993, 4.238, 12.984], [3.995, 5.65, 0.999], [3.995, 7.062, 2.996], [5.993, 8.475, 2.996], [5.993, 9.888, 0.999], [3.995, 5.65, 4.994], [3.995, 7.062, 6.992], [5.993, 8.475, 6.992], [5.993, 9.888, 4.994], [3.995, 5.65, 8.989], [3.995, 7.062, 10.987], [5.993, 8.475, 10.987], [5.993, 9.888, 8.989], [3.995, 5.65, 12.984], [3.995, 7.062, 14.982], [5.993, 8.475, 14.982], [5.993, 9.888, 12.984], [7.989, 0.003, 16.982], [0.001, 1.413, 18.985], [2.0, 2.827, 18.987], [1.997, 4.236, 16.983], [7.99, 0.006, 20.989], [7.99, 1.413, 22.991], [2.0, 2.828, 22.989], [1.996, 4.238, 20.988], [0.0, 5.652, 16.981], [0.0, 7.061, 18.986], [1.998, 8.475, 18.985], [1.998, 9.888, 16.983], [7.99, 5.653, 20.989], [0.001, 7.062, 22.99], [1.997, 8.479, 22.991], [1.996, 9.887, 20.988], [3.996, 11.299, 16.982], [3.994, 1.41, 18.983], [5.989, 2.825, 18.986], [5.994, 4.236, 16.982], [3.997, 0.003, 20.989], [3.995, 1.41, 22.993], [5.989, 2.827, 22.989], [5.995, 4.237, 20.988], [3.997, 5.646, 16.981], [3.995, 7.06, 18.985], [5.992, 8.472, 18.984], [5.993, 9.887, 16.983], [3.997, 5.646, 20.989], [3.993, 7.061, 22.991], [5.99, 8.474, 22.99], [5.994, 9.886, 20.987], [7.989, 0.003, 24.993], [0.001, 1.413, 26.997], [2.0, 2.827, 26.999], [1.997, 4.236, 24.995], [7.99, 0.006, 29.001], [7.99, 1.413, 31.003], [2.0, 2.828, 31.001], [1.996, 4.238, 28.999], [0.0, 5.652, 24.993], [0.0, 7.061, 26.998], [1.998, 8.475, 26.996], [1.998, 9.888, 24.995], [7.99, 5.653, 29.001], [0.001, 7.062, 31.002], [1.997, 8.479, 31.003], [1.996, 9.887, 28.999], [3.996, 11.299, 24.994], [3.994, 1.41, 26.995], [5.989, 2.825, 26.998], [5.994, 4.236, 24.994], [3.997, 0.003, 29.001], [3.995, 1.41, 31.005], [5.989, 2.827, 31.001], [5.995, 4.237, 29.0], [3.997, 5.646, 24.992], [3.995, 7.06, 26.997], [5.992, 8.472, 26.996], [5.993, 9.887, 24.995], [3.997, 5.646, 29.001], [3.993, 7.061, 31.002], [5.99, 8.474, 31.002], [5.994, 9.886, 28.998]]}, "superlattice_after_relaxing": {"cell_A": [[7.99, 0.0, 0.0], [0.0, 11.3, 0.0], [0.0, 0.0, 32.004]], "symbols": ["Ge", "Ge", "Ge", "Ge", "Ge", "Ge", "Ge", "Ge", "Ge", "Ge", "Ge", "Ge", "Ge", "Ge", "Ge", "Ge", "Ge", "Ge", "Ge", "Ge", "Ge", "Ge", "Ge", "Ge", "Ge", "Ge", "Ge", "Ge", "Ge", "Ge", "Ge", "Ge", "Ge", "Ge", "Ge", "Ge", "Ge", "Ge", "Ge", "Ge", "Ge", "Ge", "Ge", "Ge", "Ge", "Ge", "Ge", "Ge", "Ge", "Ge", "Ge", "Ge", "Ge", "Ge", "Ge", "Ge", "Ge", "Ge", "Ge", "Ge", "Ge", "Ge", "Ge", "Ge", "Al", "As", "Al", "As", "Al", "As", "Ga", "As", "Al", "As", "Al", "As", "Al", "As", "Al", "As", "Al", "As", "Ga", "As", "Ga", "As", "Ga", "As", "Ga", "As", "Al", "As", "Ga", "As", "Ga", "As", "Al", "As", "Al", "As", "Al", "As", "Ga", "As", "Al", "As", "Al", "As", "Al", "As", "Al", "As", "Al", "As", "Ga", "As", "Ga", "As", "Ga", "As", "Ga", "As", "Al", "As", "Ga", "As", "Ga", "As"], "positions_A": [[7.995, 0.025, 1.031], [7.989, 1.503, 2.985], [1.998, 2.915, 2.999], [1.999, 4.266, 0.965], [7.99, 0.08, 4.983], [7.99, 1.491, 6.984], [1.997, 2.905, 6.998], [1.997, 4.317, 5.0], [7.99, 0.081, 8.983], [7.99, 1.492, 10.98], [1.997, 2.906, 10.998], [1.997, 4.317, 8.997], [7.99, 0.097, 12.984], [7.99, 1.438, 15.024], [1.998, 2.847, 14.941], [1.995, 4.332, 12.994], [7.99, 5.674, 1.03], [7.993, 7.155, 2.985], [1.998, 8.573, 2.996], [1.999, 9.91, 0.954], [7.991, 5.731, 4.982], [7.991, 7.142, 6.984], [1.998, 8.555, 6.999], [1.998, 9.966, 5.001], [7.99, 5.73, 8.982], [7.99, 7.144, 10.978], [1.997, 8.557, 10.999], [1.998, 9.968, 8.998], [7.99, 5.747, 12.979], [7.989, 7.081, 15.021], [1.993, 8.495, 14.941], [1.999, 9.983, 12.994], [3.991, 0.025, 1.029], [3.996, 1.503, 2.984], [5.993, 2.917, 3.001], [5.992, 4.265, 0.965], [3.995, 0.08, 4.982], [3.995, 1.491, 6.983], [5.993, 2.905, 6.998], [5.993, 4.319, 5.001], [3.995, 0.081, 8.983], [3.995, 1.494, 10.979], [5.993, 2.906, 10.999], [5.993, 4.317, 8.998], [3.995, 0.098, 12.982], [3.995, 1.438, 15.023], [5.992, 2.847, 14.943], [5.995, 4.332, 12.995], [3.996, 5.676, 1.027], [3.993, 7.155, 2.984], [5.993, 8.565, 2.998], [5.992, 9.92, 0.966], [3.995, 5.731, 4.982], [3.995, 7.141, 6.984], [5.993, 8.555, 6.998], [5.993, 9.966, 5.0], [3.995, 5.73, 8.984], [3.995, 7.144, 10.98], [5.992, 8.557, 10.998], [5.992, 9.967, 8.997], [3.995, 5.74, 12.978], [3.996, 7.091, 15.012], [5.997, 8.495, 14.94], [5.991, 9.984, 12.993], [7.989, -0.04, 16.988], [0.003, 1.332, 19.013], [2.002, 2.74, 18.993], [2.003, 4.185, 17.006], [7.99, -0.071, 21.008], [7.99, 1.337, 23.002], [2.0, 2.754, 22.984], [1.995, 4.163, 20.984], [0.003, 5.607, 16.989], [0.0, 6.98, 19.015], [2.0, 8.384, 18.995], [1.998, 9.832, 17.01], [7.991, 5.575, 21.008], [0.002, 6.988, 23.0], [1.997, 8.405, 22.987], [1.996, 9.812, 20.985], [3.997, 11.256, 16.985], [3.993, 1.326, 19.01], [5.988, 2.739, 18.989], [5.988, 4.189, 17.004], [3.998, -0.074, 21.01], [3.995, 1.337, 23.006], [5.99, 2.752, 22.983], [5.996, 4.162, 20.985], [3.995, 5.627, 16.959], [3.995, 6.977, 19.007], [5.99, 8.382, 18.995], [5.994, 9.83, 17.009], [3.997, 5.569, 21.003], [3.992, 6.988, 22.997], [5.99, 8.4, 22.985], [5.996, 9.812, 20.984], [7.989, -0.073, 24.999], [0.001, 1.336, 27.0], [2.0, 2.748, 26.984], [1.996, 4.162, 24.986], [7.987, -0.082, 28.996], [7.991, 1.368, 30.978], [1.998, 2.803, 31.026], [1.994, 4.153, 28.977], [0.001, 5.578, 24.996], [-0.0, 6.985, 27.0], [1.998, 8.395, 26.977], [1.998, 9.813, 24.984], [7.988, 5.561, 28.992], [-0.006, 7.014, 30.973], [1.997, 8.435, 30.993], [1.995, 9.807, 28.969], [3.997, 11.221, 24.998], [3.993, 1.334, 26.996], [5.989, 2.748, 26.98], [5.996, 4.162, 24.982], [3.999, -0.085, 28.997], [3.994, 1.369, 30.977], [5.992, 2.801, 31.025], [5.996, 4.149, 28.978], [3.997, 5.57, 24.992], [3.995, 6.985, 26.994], [5.992, 8.394, 26.981], [5.993, 9.812, 24.986], [3.998, 5.555, 28.989], [4.0, 7.014, 30.97], [5.991, 8.455, 31.027], [5.996, 9.802, 28.976]]}, "run_times": ["r²SCAN+rVV10 relaxation of a strained layer in VASP, 2 runs (4 to 32 atoms): 65 to 642 s each on 16 vCPUs (AMD EPYC, Intel Xeon).", "r²SCAN and HSE06 levels of a strained layer in VASP, 2 runs (4 to 32 atoms): 246 to 1,184 s each on 16 vCPUs (AMD EPYC, Intel Xeon).", "r²SCAN levels of a strained layer, without and with spin–orbit coupling, in VASP, 2 runs (4 to 32 atoms): 62 to 316 s each on 16 vCPUs (AMD EPYC, Intel Xeon).", "r²SCAN relaxation of the superlattice in VASP (128 atoms): 1,293 s on 60 vCPUs (Intel Xeon)."]}